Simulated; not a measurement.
{"title": "Cl* + H* → HCl(g), with both atoms from the first of two neighbouring top atoms that aren't dimerised (SiH–Cl and SiH–H) on otherwise H-covered Si(001)-2×1, strained by −1.5% in its plane", "sort": "recombinative desorption", "process": "epitaxy on Si from the vapour, or its doping, pretreatment or contamination", "equation": "Cl* + H* → HCl(g)", "surface": "H-covered Si(001)-2×1, strained by −1.5% in its plane: rows of dimers, of which one in eight is opened into two units like those of the dihydride. Each dangling bond bears H, except at the reacting site. The site is two neighbouring top atoms that aren't dimerised (Si and Si), of which the first bears Cl and the second H. Each also has an outer H. In this step both atoms leave the first. A later move of H from the second, which would give a monohydride dimer, wasn't sought. In the equation, * marks a group on the surface.", "series": [{"series": "recombinative desorption, as the site changes (reaction: Cl* + H* → HCl(g); crystal: Si; face: (001)-2×1; cover of the other sites: H; strain: strained by −1.5% in its plane)", "what_changes": "the site", "here": "with both atoms from the first of two neighbouring top atoms that aren't dimerised (SiH–Cl and SiH–H)"}, {"series": "recombinative desorption, as the strain changes (reaction: Cl* + H* → HCl(g); crystal: Si; face: (001)-2×1; cover of the other sites: H; with both atoms from the first of two neighbouring top atoms that aren't dimerised (SiH–Cl and SiH–H))", "what_changes": "the strain", "here": "strained by −1.5% in its plane"}, {"series": "recombinative desorption, as the reaction changes (crystal: Si; face: (001)-2×1; cover of the other sites: H; site: two neighbouring top atoms that aren't dimerised, of which only the first reacts; strain: strained by −1.5% in its plane)", "what_changes": "the reaction", "here": "Cl* + H* → HCl(g), with both atoms from the first of two neighbouring top atoms that aren't dimerised (SiH–Cl and SiH–H)"}, {"series": "recombinative desorption, as the crystal changes (reaction: Cl* + H* → HCl(g); face: (001)-2×1; cover of the other sites: H; site: two neighbouring top atoms that aren't dimerised, of which only the first reacts; strain: strained by −1.5% in its plane)", "what_changes": "the crystal", "here": "Si, with both atoms from the first of two neighbouring top atoms that aren't dimerised (SiH–Cl and SiH–H)"}], "method": {"slab": "The slab has 7 atomic layers, and was built, before its strain, at the bulk's r²SCAN+rVV10 lattice constants. Its lowest two layers are held, as is the underside's ending of H. The top's reconstruction and cover were chosen, and weren't tested against others. For this record DFT relaxed all but the 64 held atoms of the slab's 162 (Si₁₁₂H₄₉Cl), in a periodic cell of 15.14 by 15.14 Å at 90° (2.29 nm²) that is 25 Å high.", "dft": "Plane-wave PAW DFT in our DFT code, with a cutoff of 510 eV (around which the plane waves fade out), the single k-point (0.25, 0.25), Gaussian smearing of 0.02 eV and a dipole correction. Each gas is one molecule in a box, at the same cutoff. Structures were converged on r²SCAN+rVV10's own forces, to 0.03 eV/Å unless a doubt says otherwise, by our optimiser, in which a learned potential only chooses the next point. Each energy is then a single point with a search for lower electronic states, magnetic ones included. The values in HSE06-D3(BJ), rev-vdW-DF2, RPBE and ωB97M-V are such single points on r²SCAN+rVV10's structures, and not those methods' own minima or saddles. RPBE has no dispersion term, so can put a state that dispersion binds, as it does a large adsorbed molecule, far too high.", "search": "Paths were searched with the potential PET-MAD (PET-MAD-S 1.6, learned from r²SCAN without spin), with D3(BJ) added. From 1 choice of reacting atoms it relaxed 95 poses with the bonds half made, tried to climb from 1 of them to saddles, and drove the bonds from 10 other starts, and found 10 paths, repeats included. One of the lowest paths was then tried in DFT. Each saddle has a negative curvature in DFT, and was followed down on both sides. A lower path, or another reaction altogether, may exist.", "clusters": "A value “on a cluster” is the slab's in ωB97M-V, plus the named method's less ωB97M-V's on H11ClSi4, which is cut from each structure around the reacting atoms, with H on its 8 cut bonds. A gas is its own cluster. Those runs are our DFT code's, all-electron and scalar-relativistic, with the functionals in x2c-TZVPPall with added diffuse functions, and with no counterpoise correction. CCSD(T) is on restricted Hartree–Fock orbitals, with a frozen core and frozen natural orbitals, in x2c-TZVPPall, and MP2 adds the step to x2c-QZVPPall with diffuse functions, without extrapolating. Whatever the cluster leaves out, such as most of a molecule's binding by dispersion, stays the hybrid's. As a test of the cut, the change from r²SCAN+rVV10 to ωB97M-V in the barrier differs by 0.09 eV between cluster and slab, or 4% of that value.", "zero_point_terms": "They are harmonic, from the vibrations of 6 atoms at and around the reacting bonds, with all the others held. Each is for r²SCAN+rVV10's own states, and needn't suit a method whose value is between others.", "warnings": "The optimiser's points go through the program's interface for dynamics, which can warn of a trajectory's energy whenever the search jumps to an unrelated structure. A real change of electronic state at a given structure shows against its single point, and is then listed as a doubt."}, "known_errors": ["This sort of step missed our check against measurements. Against 6 measured barriers to the desorption of H₂ from Si, Ge and diamond, and of HCl and HBr from Ge, with zero-point terms added and the lowest of our mechanisms for each, r²SCAN+rVV10 was off by 0.33 eV on average (15% of their mean size), and too high in 4. On the same structures the error was 0.34 eV (15%) in HSE06-D3(BJ), 0.43 eV (19%) in rev-vdW-DF2, 0.49 eV (21%) in RPBE. Of 8 differences over 0.3 eV between those cases, r²SCAN+rVV10 had the right sign in 8, and was off by 0.63 eV (39%) on average. Most of the references rest on desorption peaks with an assumed prefactor, and are uncertain by about 15%. The largest misses, on diamond, are each for one mechanism. ", "In 94 random steps of this kind, a second search with two to four times the tries found a path more than 0.1 eV lower, or one with no barrier, in 6, where barriers averaged 1.0 eV. Six slower ones hadn't ended, and neither search can find a mechanism that wasn't among its routes.", "On our structures, mostly of non-metals, VASP's single points repeated 133 of r²SCAN+rVV10's barriers to 0.008 eV on average (1% of their mean size), and 159 reaction energies to 0.012 eV (1%). A finer k-mesh moved such values by under 0.01 eV on average (under 1%), and by 0.17 eV at most.", "Energies are electronic ones, extrapolated to no smearing, with no zero-point, thermal or entropy terms and no spin–orbit coupling. They hold for this slab and coverage, and the slab's size wasn't varied for this case."], "reacting_bonds": {"site_and_mechanism": "both atoms leave one Si atom", "bonds_to_form": ["H145–Cl162"], "bonds_to_break": ["Si11–H145"], "bonds_free_to_break_or_stay": ["Si11–Cl162"]}, "outcome": "One saddle was found on the path.", "values": [{"quantity": "barrier", "definition": "The energy of the saddle less that of the surface before the step.", "eV": {"r²SCAN+rVV10": 2.64, "CCSD(T) on a cluster": 2.93, "HSE06-D3(BJ)": 2.65, "rev-vdW-DF2": 2.38, "RPBE": 2.27, "ωB97M-V": 2.93}, "agreement": "The slab's 4 methods with dispersion span 0.55 eV, or 21% of r²SCAN+rVV10's value.", "zero_point_term_to_add_eV": {"r²SCAN+rVV10": -0.12}}, {"quantity": "reverse barrier", "definition": "The energy of the saddle less that of the path's end.", "eV": {"r²SCAN+rVV10": 0.51, "CCSD(T) on a cluster": 0.61, "HSE06-D3(BJ)": 0.57, "rev-vdW-DF2": 0.47, "RPBE": 0.52, "ωB97M-V": 0.62}, "agreement": "The slab's 4 methods with dispersion span 0.15 eV, or 29% of r²SCAN+rVV10's value.", "zero_point_term_to_add_eV": {"r²SCAN+rVV10": -0.03}}, {"quantity": "reaction energy", "definition": "The energy of the products apart less that of the surface before the step. It's negative where the step releases energy. The surface after was relaxed from this path's end, and may not be in its lowest form.", "eV": {"r²SCAN+rVV10": 2.42, "CCSD(T) on a cluster": 2.51, "HSE06-D3(BJ)": 2.4, "rev-vdW-DF2": 2.18, "RPBE": 1.78, "ωB97M-V": 2.52}, "agreement": "The slab's 4 methods with dispersion agree on the sign, and span 0.34 eV, or 14% of r²SCAN+rVV10's value. RPBE, without dispersion, has the same sign as r²SCAN+rVV10.", "zero_point_term_to_add_eV": {"r²SCAN+rVV10": -0.12}}, {"quantity": "reaction energy before anything leaves", "definition": "The energy of the path's end less that of the surface before the step.", "eV": {"r²SCAN+rVV10": 2.13, "CCSD(T) on a cluster": 2.31, "HSE06-D3(BJ)": 2.08, "rev-vdW-DF2": 1.92, "RPBE": 1.75, "ωB97M-V": 2.3}, "agreement": "The slab's 4 methods with dispersion agree on the sign, and span 0.38 eV, or 18% of r²SCAN+rVV10's value. RPBE, without dispersion, has the same sign as r²SCAN+rVV10.", "zero_point_term_to_add_eV": {"r²SCAN+rVV10": -0.09}}, {"quantity": "desorption energy of what leaves", "definition": "The energy of the products apart less that of the path's end. It includes the surface's relaxation afterwards, and no barrier to it was searched for.", "eV": {"r²SCAN+rVV10": 0.29, "CCSD(T) on a cluster": 0.2, "HSE06-D3(BJ)": 0.32, "rev-vdW-DF2": 0.26, "RPBE": 0.03, "ωB97M-V": 0.22}, "agreement": "The slab's 4 methods with dispersion agree on the sign, and span 0.10 eV, or 34% of r²SCAN+rVV10's value.", "zero_point_term_to_add_eV": {"r²SCAN+rVV10": -0.03}}], "rate_constants": {"about": "log₁₀ of rates in s⁻¹ over one saddle at one site, by harmonic transition-state theory. Each takes its method's energies, and r²SCAN+rVV10's quantum vibrations of the atoms that the zero-point terms cover, with those under 50 cm⁻¹ raised to that. The spread is that of the methods with dispersion. It isn't the whole error, since tunnelling, other paths, anharmonic motion and the other atoms' entropy are left out. None is given where a barrier is too low for the theory, or from a molecule that the method binds by under 3kT. They haven't been checked against measurements, and aren't rates of growth or etching.", "tables": [{"of": "From the surface before the step over the saddle.", "rates": [{"celsius": 400, "log10_per_second": {"r²SCAN+rVV10": -5.3, "CCSD(T) on a cluster": -7.5, "HSE06-D3(BJ)": -5.4, "rev-vdW-DF2": -3.4, "RPBE": -2.6, "ωB97M-V": -7.5}, "spread_in_decades": 4.1}, {"celsius": 600, "log10_per_second": {"r²SCAN+rVV10": -0.9, "CCSD(T) on a cluster": -2.5, "HSE06-D3(BJ)": -1.0, "rev-vdW-DF2": 0.6, "RPBE": 1.2, "ωB97M-V": -2.6}, "spread_in_decades": 3.2}, {"celsius": 800, "log10_per_second": {"r²SCAN+rVV10": 1.9, "CCSD(T) on a cluster": 0.5, "HSE06-D3(BJ)": 1.8, "rev-vdW-DF2": 3.1, "RPBE": 3.6, "ωB97M-V": 0.5}, "spread_in_decades": 2.6}, {"celsius": 1000, "log10_per_second": {"r²SCAN+rVV10": 3.8, "CCSD(T) on a cluster": 2.7, "HSE06-D3(BJ)": 3.8, "rev-vdW-DF2": 4.8, "RPBE": 5.2, "ωB97M-V": 2.7}, "spread_in_decades": 2.1}]}, {"of": "Backwards from the path's end over the saddle. The molecule can desorb instead, so this doesn't rank gases by how readily they react.", "rates": [{"celsius": 400, "log10_per_second": {"r²SCAN+rVV10": 9.0, "CCSD(T) on a cluster": null, "HSE06-D3(BJ)": 8.5, "rev-vdW-DF2": 9.3, "RPBE": null, "ωB97M-V": 8.1}}, {"celsius": 600, "log10_per_second": {"r²SCAN+rVV10": 9.8, "CCSD(T) on a cluster": null, "HSE06-D3(BJ)": 9.5, "rev-vdW-DF2": 10.0, "RPBE": null, "ωB97M-V": null}}, {"celsius": 800, "log10_per_second": {"r²SCAN+rVV10": null, "CCSD(T) on a cluster": null, "HSE06-D3(BJ)": 10.1, "rev-vdW-DF2": null, "RPBE": null, "ωB97M-V": null}}]}]}, "states": {"about": "All of these are r²SCAN+rVV10's, unless a key names another method. An atom's number is its place in the cell, and a bonded neighbour is any atom within about 1.3 times the sum of the covalent radii, which at a saddle can be a mere contact. Energies count from the surface before the step, with any arriving gas far away. An imaginary wavenumber is from DFT's curvature along a direction that the optimiser's model gave, so its size is a lower limit. Stiff vibrations are the harmonic ones above 1300 cm⁻¹, of the atoms around the reacting bonds alone. Bader's charges are left out where their basins were doubtful, and on a slab with covalent bonds between like atoms, where their signs can mislead. Löwdin's are on another scale, and are too positive by the electrons that their orbitals miss, as their mean shows. A slab's gap and edges are those of the whole thin slab at its k-points, surface states and underside included, so they aren't the material's own. Those points omit Γ, so they can overstate even the slab's gap, and serve only to compare states. Where a molecule has no bound empty level, its LUMO is a state of its box. The dipole is the whole cell's, and is positive where its positive end is on top.", "in_order": [{"state": "the surface before the step", "is": "a minimum", "energy_eV": 0.0, "lengths_Å": {"H145–Cl162": 2.81, "Si11–H145": 1.49, "Si11–Cl162": 2.07}, "stiff_vibrations_per_cm": [2177, 2202], "bonded_neighbours_Å": {"Si11": "H145 1.49, Cl162 2.07, Si23 2.34, Si27 2.34", "H145": "Si11 1.49", "Cl162": "Si11 2.07"}, "loewdin_charges_e": {"Si11": 0.49, "H145": -0.09, "Cl162": -0.24, "mean of all atoms": 0.04}, "gap_eV": {"r²SCAN+rVV10": 1.92, "HSE06-D3(BJ)": 2.39}, "band_edges_from_the_vacuum_eV": {"r²SCAN+rVV10": {"highest_filled": -5.38, "lowest_empty": -3.46}, "HSE06-D3(BJ)": {"highest_filled": -5.64, "lowest_empty": -3.25}}, "dipole_e_Å": 0.11}, {"state": "the path's start", "is": "a minimum", "energy_eV": 0.0, "lengths_Å": {"H145–Cl162": 2.81, "Si11–H145": 1.49, "Si11–Cl162": 2.08}}, {"state": "the saddle", "is": "a saddle", "energy_eV": 2.64, "lengths_Å": {"H145–Cl162": 1.47, "Si11–H145": 1.76, "Si11–Cl162": 2.87}, "angles_deg": {"Si11–H145–Cl162": 125, "Si11–Cl162–H145": 30}, "imaginary_wavenumber_per_cm": 201, "stiff_vibrations_per_cm": [2170], "bonded_neighbours_Å": {"Si11": "H145 1.76, Si27 2.33, Si23 2.33", "H145": "Cl162 1.47, Si11 1.76", "Cl162": "H145 1.47"}, "loewdin_charges_e": {"Si11": 0.16, "H145": 0.16, "Cl162": -0.26, "mean of all atoms": 0.04}, "gap_eV": {"r²SCAN+rVV10": 1.31, "HSE06-D3(BJ)": 1.77}, "dipole_e_Å": -0.06}, {"state": "the path's end", "is": "a minimum", "energy_eV": 2.13, "lengths_Å": {"H145–Cl162": 1.33, "Si11–H145": 2.29, "Si11–Cl162": 3.54}, "stiff_vibrations_per_cm": [1641, 2264], "bonded_neighbours_Å": {"Si11": "H161 1.72, Si23 2.37, Si27 2.37", "H145": "Cl162 1.33", "Cl162": "H145 1.33"}, "loewdin_charges_e": {"Si11": 0.03, "H145": 0.21, "Cl162": -0.24, "mean of all atoms": 0.04}, "gap_eV": {"r²SCAN+rVV10": 1.66, "HSE06-D3(BJ)": 2.19}, "dipole_e_Å": -0.1, "other_bonds_since_the_reactants": "Si11–H161 formed"}, {"state": "the surface after the step", "is": "a minimum", "stiff_vibrations_per_cm": [1564], "bonded_neighbours_Å": {"Si11": "H161 1.72, Si27 2.38, Si23 2.38"}, "loewdin_charges_e": {"Si11": 0.03, "mean of all atoms": 0.04}, "gap_eV": {"r²SCAN+rVV10": 1.67, "HSE06-D3(BJ)": 2.18}, "band_edges_from_the_vacuum_eV": {"r²SCAN+rVV10": {"highest_filled": -5.23, "lowest_empty": -3.56}, "HSE06-D3(BJ)": {"highest_filled": -5.47, "lowest_empty": -3.29}}, "dipole_e_Å": 0.18, "other_bonds_since_the_reactants": "Si11–H161 formed"}, {"state": "the leaving gas", "is": "a molecule of HCl", "lengths_Å": {"H145–Cl162": 1.28}, "stiff_vibrations_per_cm": [2971], "bonded_neighbours_Å": {"H145": "Cl162 1.28", "Cl162": "H145 1.28"}, "loewdin_charges_e": {"H145": 0.28, "Cl162": -0.19, "mean of all atoms": 0.05}, "homo_lumo_gap_eV": {"r²SCAN+rVV10": 7.77, "HSE06-D3(BJ)": 8.29}}]}, "structures": {"about": "Positions in Å of the reacting groups and the atoms that hold them, with the vacuum along +z. The slab is periodic in its plane, so two bonded atoms may be printed a cell apart. The minima and saddles are r²SCAN+rVV10's.", "the path's start": "Si11 7.23 7.57 15.15; Si23 7.63 5.66 13.87; Si27 7.63 9.48 13.87; H145 5.76 7.57 15.38; H161 10.53 7.57 16.31; Cl162 7.99 7.57 17.08", "the saddle": "Si11 6.93 7.58 15.04; Si23 7.65 5.70 13.86; Si27 7.65 9.45 13.86; H145 6.78 7.61 16.79; H161 10.19 7.57 16.14; Cl162 7.92 7.63 17.73", "the path's end": "Si11 7.75 7.57 15.36; Si23 7.66 5.73 13.87; Si27 7.67 9.41 13.88; H145 8.31 8.39 17.42; H161 9.45 7.53 15.57; Cl162 9.05 9.06 18.29"}, "run_times": ["relaxations with the learned potential PET-MAD and D3(BJ) (162 atoms): 25 s on 8 vCPUs (AMD EPYC).", "search for the step's paths with the learned potential PET-MAD and D3(BJ) (162 atoms): 1,072 s on 16 vCPUs (Intel Xeon).", "r²SCAN+rVV10 relaxation in our DFT code, with the learned potential PET-MAD choosing the steps, 2 runs (160 to 162 atoms): 54 to 87 s each on 16 vCPUs (AMD EPYC, Intel Xeon).", "r²SCAN+rVV10 single point in our DFT code, with a search for lower electronic states, 6 runs (160 to 162 atoms): 138 to 364 s each on 16 vCPUs (AMD EPYC, Intel Xeon).", "r²SCAN+rVV10 search for saddles and their ends in our DFT code, with the learned potential PET-MAD choosing the steps (162 atoms): 474 s on 16 vCPUs (AMD EPYC).", "r²SCAN+rVV10 relaxation of a molecule in our DFT code, with the learned potential PET-MAD choosing the steps (2 atoms): 22 s on 8 vCPUs (AMD EPYC).", "r²SCAN+rVV10 single point of a molecule in our DFT code, with a search for lower electronic states (2 atoms): 22 s on 8 vCPUs (AMD EPYC).", "rev-vdW-DF2 single point of a molecule in our DFT code, with a search for lower electronic states (2 atoms): 17 s on 8 vCPUs (AMD EPYC).", "RPBE single point of a molecule in our DFT code, with a search for lower electronic states (2 atoms): 10 s on 8 vCPUs (AMD EPYC).", "HSE06-D3(BJ) single point of a molecule in our DFT code, with a search for lower electronic states (2 atoms): 17 s on 8 vCPUs (AMD EPYC).", "ωB97M-V single point of a molecule in our DFT code, with a search for lower electronic states (2 atoms): 46 s on 8 vCPUs (AMD EPYC).", "rev-vdW-DF2 single point in our DFT code, with a search for lower electronic states (162 atoms): 85 s on 16 vCPUs (AMD EPYC).", "RPBE single point in our DFT code, with a search for lower electronic states (162 atoms): 60 s on 16 vCPUs (AMD EPYC).", "HSE06-D3(BJ) single point in our DFT code, with a search for lower electronic states (162 atoms): 19 s on one H200.", "ωB97M-V single point in our DFT code, with a search for lower electronic states (162 atoms): 56 s on one H200.", "rev-vdW-DF2 single points on 3 structures in our DFT code, with a search for lower electronic states (162 atoms): 301 s on 16 vCPUs (AMD EPYC).", "RPBE single points on 3 structures in our DFT code, with a search for lower electronic states (162 atoms): 171 s on 16 vCPUs (AMD EPYC).", "HSE06-D3(BJ) single points on 3 structures in our DFT code, with a search for lower electronic states (162 atoms): 53 s on one H200.", "ωB97M-V single points on 3 structures in our DFT code, with a search for lower electronic states (162 atoms): 194 s on one H200.", "r²SCAN+rVV10 force constants by finite differences in our DFT code, 4 runs (160 to 162 atoms): 342 to 590 s each on 16 vCPUs (AMD EPYC, Intel Xeon).", "r²SCAN+rVV10 force constants by finite differences in our DFT code (2 atoms): 36 s on 8 vCPUs (AMD EPYC).", "single points of a molecule or a capped cluster in HSE06-D3(BJ), ωB97M-V, r²SCAN+rVV10, in a triple-zeta basis, in our DFT code, 5 runs (2 to 16 atoms): 6 to 14 s each on 8 vCPUs (AMD EPYC).", "CCSD(T) of a molecule or a capped cluster in a triple-zeta basis, with MP2 in a quadruple-zeta one, in our DFT code, 5 runs (2 to 16 atoms): 7 to 112 s each on 8 vCPUs (AMD EPYC)."]}